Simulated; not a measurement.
{"formula": "AgAlTe2", "space_group": "Pmn2_1", "property": "large polarons", "method": {"name": "r²SCAN+rVV10, by Fröhlich's model and Feynman's solution of it, from the band masses, the Born charges and the vibrations at Γ, with the response to a field in r²SCAN", "program": "dft", "known_error": "In our tests on six simple semiconductors and halides, the electrons' coupling lay within 20% of the value that follows from measurements in five (listed by Devreese, arXiv:cond-mat/0004497) and was half of it in CuCl (whose measured phonon we took from memory), and holes, edges of d or f bands and compounds of Pb, Bi or Po weren't tested."}, "notes": ["Spin–orbit coupling is left out. Where an edge is made of the levels of Te, other than s levels, it can change that carrier's mass severalfold, and the other values change with the mass.", "Masses are in electron masses, at the polar phonons' energy from each band edge, and α is the Fröhlich coupling. The model leaves out short-range forces, which can trap a carrier whatever its α.", "Here k is in the reciprocal vectors of the cell that is given.", "The remaining notes are on the crystal's structure and ground state.", "r²SCAN+rVV10 puts Cu's and Ag's filled d levels too high, so such a compound's gap is typically 0.6 to 1.1 eV too narrow, and can close."], "caution": "Some of these results are doubtful; see the notes after them.", "values": {"electron_frohlich_coupling": 0.165, "electron_polaron_binding_meV": 4.8, "electron_polaron_mass_m_e": 0.13, "hole_frohlich_coupling": 0.349, "hole_polaron_binding_meV": 10, "hole_polaron_mass_m_e": 0.5, "mean_longitudinal_polar_phonon_meV": 29}, "structure": {"cell": {"a": 4.399, "b": 8.867, "c": 6.255}, "sites": [["Ag", "2a", 0, 0.1382, 0], ["Al", "2a", 0, 0.6304, 0.0398], ["Te", "2a", 0, 0.3835, 0.2838], ["Te", "2a", 0, 0.8753, 0.2414]], "relaxed_in": "r²SCAN+rVV10", "starting_structure": "a calculated one from the Alexandria database"}, "ground_state": {"method": "r²SCAN+rVV10", "program": "dft", "energy_above_hull_meV_per_atom": 82, "magnetic_order": "none"}, "notes_on_the_results": {"notes": ["ε∞ is 8.85 and ε₀ is 10.9, and 1/ε∞ − 1/ε₀, as a mean over directions, is 0.0209. The longitudinal polar modes that screen most lie between 16 and 46 meV.", "Electrons, at Γ: the conductivity mass is 0.12, and α uses ⟨√m⟩² = 0.13. Summed over the polar modes, α is 0.17, and with a mean phonon of 29 meV the length √(ħ/2mω) is 32.0 Å. The polaron is bound by 4.8 meV, and its mass is 0.13.", "Holes, at the zone-boundary point k = (0, 0.5, 0): the conductivity mass is 0.46, and α uses ⟨√m⟩² = 0.58. Summed over the polar modes, α is 0.35, and with a mean phonon of 29 meV the length √(ħ/2mω) is 15.0 Å. The polaron is bound by 10.1 meV, and its mass is 0.50. With the band's anisotropy, the coupling is taken to add to the polaron's mass as α = 0.46 would in a round band. By direction and band, the masses run from about 0.21 to 1.7 or more, so one mass stands for them only roughly.", "The lowest vibration at Γ, at 18 cm⁻¹, is too near zero to tell whether the crystal would distort.", "With so narrow a calculated gap, ε∞ and a light band's mass can be far off, and the polarons' values with them.", "The remaining notes are on the crystal's structure and ground state.", "The crystal lies 82 meV per atom above another structure of this formula, a measured one (COD 1509169) in space group I-42d."]}, "run_times": {"this_property": ["r²SCAN+rVV10 finite-difference Γ-point phonons with their ground state (8 atoms, 144 k-points): 84 s on 16 vCPUs (AMD EPYC).", "r²SCAN DFPT permittivity and Born charges with their ground state (8 atoms, 144 k-points, further k-points of its own for the field's response): 51 s on 16 vCPUs (AMD EPYC).", "r²SCAN+rVV10 single point with band energies, 4 runs (8 atoms, 96 k-points): from 13 s (bands at 8 k-points) to 28 s (bands at 56 k-points) on 4 vCPUs (AMD EPYC), summing to 81 s.", "Together these used 41 vCPU-minutes."]}}